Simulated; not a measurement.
{"formula": "Sc2VInN", "space_group": "P4/mmm", "property": "Bader charges", "method": {"name": "r²SCAN, with Bader's analysis of the density", "program": "our DFT code", "known_error": "In our tests on over 100 crystals, our DFT code's and VASP's mean charges of an element differed by 0.01 e in the median, and by about 0.3 e at most, in perchlorates, where our DFT code's match a calculation with all the electrons."}, "notes": ["A Bader charge is not an oxidation state: in a salt it's usually smaller, and in an alloy it also counts how the atoms share the space.", "Our own script averages the atoms' charges, and gives any maximum of the density on a bond between two like atoms of a non-metal or metalloid to those atoms.", "Electrons between the atoms, as in an electride, count as an atom's unless the density has a maximum there.", "The remaining notes are on the crystal's structure and ground state.", "r²SCAN can give a metal moments that are too large, or that the real one lacks, and can choose the wrong order."], "structure": {"cell": {"a": 4.432, "c": 4.167}, "sites": [["Sc", "2e", 0, 0.5, 0.5], ["V", "1a", 0, 0, 0], ["In", "1c", 0.5, 0.5, 0], ["N", "1b", 0, 0, 0.5]], "relaxed_in": "r²SCAN", "starting_structure": "a calculated one from the Alexandria database"}, "values": {"mean_charges_e": {"Sc": 1.52, "V": 0.78, "In": -1.84, "N": -1.98}, "mean_basin_volumes_Å3": {"Sc": 11.1, "V": 14.2, "In": 32.2, "N": 13.3}}, "ground_state": {"method": "r²SCAN", "program": "our DFT code", "energy_above_hull_meV_per_atom": 38, "magnetic_order": "antiferromagnetic"}, "run_times": {"this_property": ["Our DFT code, r²SCAN single point with Bader charges (10 atoms, 512 k-points, spin-polarised): 58 s on 4 vCPUs (Intel Xeon)."]}}